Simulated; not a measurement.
{"formula": "CeAgPa2O8", "space_group": "F222", "property": "band gap", "method": {"name": "HSE06, without phonons or spin–orbit coupling, but for the values that name the coupling", "program": "dft", "known_error": "We have no test on such magnets, and in our tests on 44 magnetic insulators of 3d metals HSE06 missed the measured gap by 0.7 eV on average."}, "notes": ["Whether the gap is direct is judged in the zone of the magnetic cell, which is twice as large as the crystal's primitive cell and folds its bands.", "That is with the moments along c, and is only an estimate, since a magnet's band edges may be other states in the two methods.", "The remaining notes are on the crystal's structure and ground state.", "Few compounds of Pa have been made, so a missing competing phase is likelier than usual.", "r²SCAN can choose the wrong magnetic order, or give one to a crystal that really has none."], "values": {"band_gap_eV": 1.87, "gap_type": "indirect", "least_direct_gap_eV": 2.08, "band_gap_with_spin_orbit_eV": 1.86, "sizes_of_the_largest_moments_within_atomic_spheres_μB": {"Ag": 0.5, "O": 0.12}}, "structure": {"cell": {"a": 7.486, "b": 7.852, "c": 10.748}, "sites": [["Ag", "4a", 0, 0, 0], ["Ce", "4c", 0.25, 0.25, 0.25], ["Pa", "4b", 0, 0, 0.5], ["Pa", "4d", 0.25, 0.25, 0.75], ["O", "16k", 0.0029, 0.2129, 0.6321], ["O", "16k", 0.2328, 0.0065, 0.8737]], "relaxed_in": "r²SCAN", "starting_structure": "a calculated one from the Alexandria database"}, "ground_state": {"method": "r²SCAN", "program": "dft", "energy_above_hull_meV_per_atom": 19, "band_gap_eV": 0.62, "band_gap_with_spin_orbit_eV": 0.62, "magnetic_order": "antiferromagnetic"}, "notes_on_the_results": {"notes": ["The gap with spin–orbit coupling is HSE06's, less the 0.01 eV that the coupling takes from the gap in r²SCAN on this structure.", "The remaining notes are on the crystal's structure and ground state.", "The crystal's relaxation began in space group I-4m2 with 12 atoms in the primitive cell, and didn't keep that symmetry."]}, "run_times": {"this_property": ["HSE06 single point with band energies (24 atoms, 24 k-points, bands at 4 k-points, spin-polarised): 12 min on 16 vCPUs (Intel Xeon)."]}}